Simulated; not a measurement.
{"formula": "P2N6H10S", "space_group": "P2_1/c", "property": "point defect", "of": {"defect": "interstitial H"}, "method": {"name": "HSE06 supercell at one k-point, with the atoms held where r²SCAN+rVV10 left them after a search in PBEsol, and corrected for its size", "program": "VASP 6.6.1, with our DFT code for the band gap and the permittivities, and pydefect 0.10.1 for the correction", "known_error": "Hydrogen's levels were 0.09 eV from measured ones on average in eight semiconductors, though in wide gaps it came out deep where a shallow state is also seen."}, "notes": ["At a charge of −1 this H may instead take a proton from one of the host's N–H bonds and form H₂, as it did in several other hosts in our runs in r²SCAN. The search can miss that form, and it may well be the lower one here. The energy at −1 would then be too high, and so would the level at which that charge sets in, perhaps by about 5% of the band gap.", "Charges from +1 to −1 were calculated, in a supercell of 152 atoms whose images lie 11.7 Å apart. There, at one mean-value k-point, away from Γ, VASP relaxed twelve defect structures with PBEsol, and then, with r²SCAN+rVV10, the best at each charge that the defect held. A relaxation stops, often at its first step in the second functional, once it is predicted to gain under 4 meV more in the first or 8 meV in the second, and that gain is counted. One that runs out of steps may have up to 50 meV left. The size correction (after Kumagai and Oba) uses a static permittivity of 4.4 to 6.3 by axis.", "Only its likeliest places were calculated, so a lower one may have been missed. Only the nearest neighbours are listed, so longer bonds may be left out.", "The remaining notes are on the crystal's structure and ground state.", "In a crystal of molecules, the gap in r²SCAN+rVV10 was typically 35 to 45% narrower than by G₀W₀ in our tests."], "caution": "Some of these results are doubtful; see the notes after them.", "structure": {"cell": {"a": 9.954, "b": 7.555, "c": 9.862, "beta": 107.38}, "sites": [["P", "4e", 0.1345, 0.0851, 0.2152], ["P", "4e", 0.3074, 0.6985, 0.6583], ["N", "4e", 0.0125, 0.5631, 0.2424], ["N", "4e", 0.0803, 0.2203, 0.0761], ["N", "4e", 0.1689, 0.6159, 0.6813], ["N", "4e", 0.2995, 0.5895, 0.1267], ["N", "4e", 0.339, 0.6026, 0.523], ["N", "4e", 0.4389, 0.6881, 0.8076], ["H", "4e", -0.0053, 0.1758, -0.0031], ["H", "4e", 0.0186, 0.0389, 0.6769], ["H", "4e", 0.0581, 0.6766, 0.2208], ["H", "4e", 0.1569, 0.242, 0.5329], ["H", "4e", 0.2691, 0.542, 0.0261], ["H", "4e", 0.263, 0.5242, 0.4601], ["H", "4e", 0.2971, 0.4998, 0.2027], ["H", "4e", 0.3993, 0.6631, 0.4693], ["H", "4e", 0.4516, 0.5649, 0.8517], ["H", "4e", 0.4687, 0.2347, 0.7032], ["S", "4e", 0.2975, 0.2078, 0.3538]], "relaxed_in": "r²SCAN+rVV10", "starting_structure": "a calculated one from the Materials Project"}, "values": {"host_band_gap_eV": 5.65, "stable_charges": [1, -1], "transition_levels": [{"charges": "+1/-1", "above_valence_band_eV": 3.23, "below_conduction_band_eV": 2.42}]}, "ground_state": {"method": "r²SCAN+rVV10", "program": "our DFT code", "energy_above_hull_meV_per_atom": 0, "magnetic_order": "none"}, "notes_on_the_results": {"notes": ["VASP then ran HSE06 on three of the defect's structures and on the perfect cell, with the atoms held. Those are the states that were stable in r²SCAN or might become so, and the hybrid hasn't tested any other charge. The valence-band top is the perfect cell's highest level, moved by r²SCAN's step from its k-point to the true top, and the gap of 5.7 eV is HSE06's by our DFT code.", "As the Fermi level rises through the gap, the defect's charge goes from +1 to −1. (+1/−1) lies 3.23 eV above the valence-band top and 2.42 eV below the conduction-band bottom. It takes more than one electron at once (negative U), and there the charge 0 lies 0.75 eV higher.", "Counting from the valence-band top, the study from r²SCAN+rVV10's energies, in the same gap, has (+1/−1) at 3.14 eV.", "At a charge of +1, it has 1 N at 1.04 Å. At a charge of −1, it has 1 P at 1.48 Å.", "HSE06 often makes so wide a gap too narrow, by a few tenths of an eV or, in the widest, by over 2 eV, so levels may lie further from one edge or both than is given, and one just inside the true gap may be missed."]}, "run_times": {"this_property": ["Our DFT code, r²SCAN single point, 2 runs (76 atoms): 9 s (18 k-points) and 29 s (60 k-points) on 16 vCPUs (Intel Xeon).", "Our DFT code, r²SCAN single point with band energies, 3 runs (76 atoms): from 8 s (18 k-points, bands at 5 k-points) to 42 s (18 k-points, bands at 68 k-points) on 16 vCPUs, summing to 73 s.", "Our DFT code, HSE06 single point (76 atoms, 8 k-points): 89 s on 32 vCPUs (Intel Xeon).", "Our DFT code, r²SCAN DFPT Γ-point phonons, permittivity and Born charges with their ground state (76 atoms, 18 k-points, further k-points of its own for the field's response): 4.8 min on 16 vCPUs (Intel Xeon).", "pydefect, finite-size charge corrections, 21 runs: 2 to 4 s each on 4 vCPUs, summing to 45 s.", "Its runs, timed or not, include those on the perfect crystal, and the semilocal search for the defect's structures."]}}